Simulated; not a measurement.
{"formula": "NaF", "space_group": "Fm-3m", "property": "the optical frequencies, with the atoms that move in each", "method": {"name": "lattice dynamics at Γ, starting from the crystal as relaxed in r²SCAN+D3", "program": "our DFT code", "run_in": "r²SCAN+D3", "as_run": ["Our DFT code calculated the vibrations at Γ by perturbation theory in r²SCAN+D3, for the relaxed crystal."], "in_general": "The harmonic frequencies at the zone centre of the primitive cell are calculated in the ground state's own method and magnetic order, for a metal or an insulator. They leave out the longitudinal shift, anharmonicity and the rest of the zone, so they can't show that a crystal is stable. Against 15 or more crystals' measurements, r²SCAN's and HSE06's highest frequency was typically 2 or 3% off, more if soft. Our DFT code gives the force constants, or VASP the forces on displaced atoms, from which our own scripts take them. The scripts impose the crystal's symmetry and the acoustic sum rule, and find the modes."}, "notes": ["Our DFT code calculated the vibrations at Γ by perturbation theory in r²SCAN+D3, for the relaxed crystal."], "values": {"lowest_optical_vibration_at_Γ_in_cm⁻¹": 275, "highest_vibration_at_Γ_without_the_longitudinal_shift_in_cm⁻¹": 275}, "structure": {"cell": {"a": 4.562}, "sites": [["Na", "4a", 0, 0, 0], ["F", "4b", 0.5, 0.5, 0.5]], "relaxed_in": "r²SCAN+D3", "starting_structure": "a measured one from the Crystallography Open Database"}, "notes_on_the_results": {"notes": ["Optical vibrations at Γ in cm⁻¹: 275 (×3). Its kinetic energy is 55% F and 45% Na. In a polar crystal these are the transverse frequencies.", "Each element's frequency in cm⁻¹, if one of its atoms moved in every primitive cell, all in step, with the other atoms held, as a root mean square over sites and directions: Na 185 and F 203. That leaves out the forces between an atom and its own copies, the nearest 3.2 Å away, so an atom that moved alone could be far faster. The root mean square of all the frequencies at Γ, with the three acoustic ones as zero, is 194 cm⁻¹."]}, "run_times": {"this_calculation": ["Our DFT code, r²SCAN+D3 DFPT Γ-point phonons with their ground state (2 atoms, 7×7×7 k-mesh): 2 s on 4 vCPUs (Intel Xeon)."]}}